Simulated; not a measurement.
{"formula": "CsF", "space_group": "Fm-3m", "property": "the elastic constants, and the bulk, shear and Young's moduli", "method": {"name": "small strains, starting from the crystal as relaxed in LAK", "program": "VASP 6.6.1", "run_in": "LAK", "as_run": ["VASP strained the relaxed crystal, in LAK."], "in_general": "The cell is strained slightly along each independent direction, its atoms are relaxed, and the elastic constants are read from the stresses, in the ground state's own method and magnetic order. The moduli are Hill's means for a dense polycrystal at 0 K. They say how a perfect crystal gives at first, and nothing of when it yields or breaks. Our DFT code, VASP or ABINIT gives the forces and stresses, and our own scripts fit the constants to them. Outside our DFT code they also relax the atoms, and they correct VASP's stress for its cutoff."}, "notes": ["VASP strained the relaxed crystal, in LAK."], "caution": "Some of these results are doubtful; see the notes after them.", "structure": {"cell": {"a": 6.005}, "sites": [["Cs", "4a", 0, 0, 0], ["F", "4b", 0.5, 0.5, 0.5]], "relaxed_in": "LAK", "starting_structure": "a measured one from the Crystallography Open Database"}, "values": {"bulk_modulus_in_GPa": 31, "shear_modulus_in_GPa": 11, "Young's_modulus_in_GPa": 31}, "notes_on_the_results": {"notes": ["Elastic constants in GPa (atoms relaxed under strains of about 1%): C₁₁ = 61.3, C₁₂ = 15.5, C₄₄ = 6.9.", "A polycrystal, by Hill's mean: bulk modulus 30.8 GPa, shear modulus 11.5 GPa, Young's modulus 30.6 GPa, Poisson's ratio 0.33. The crystal is so anisotropic that the mean is only a rough guide, since Reuss's and Voigt's bounds put the shear modulus between 9.6 and 13.3 GPa."]}, "run_times": {"this_calculation": ["The learned potential PET-OMat, finite-difference Hessian to precondition DFT's relaxation, 2 runs (2 atoms): 1 to 2 s each on 4 vCPUs (AMD EPYC).", "VASP, LAK relaxation in a fixed cell for the elastic constants, 2 runs (2 atoms, 7×7×7 k-mesh, 1 step): 59 s each on 4 vCPUs (AMD EPYC).", "Together these used 8.1 vCPU-minutes."]}}